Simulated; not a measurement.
{"formula": "YNiAl11", "space_group": "C2/m", "property": "relaxed structure and formation energy", "method": {"name": "r²SCAN", "program": "dft", "known_error": "On alloys and other crystals with few anions or none in our tests, it missed measured formation enthalpies by 0.05 eV per atom and volumes by 1.5% on average. Its competing phases and elements may have used any of our builds. Put on one zero, their energies agreed within 0.13 meV per atom in nine of ten, but about one magnetic run in fifty ended in another state."}, "notes": ["A learned potential took the relaxation's first steps, and DFT finished it. No distortion of lower symmetry was looked for, except any that an order of spins or orbitals brings, so the crystal may be unstable against one.", "The hull is built from a list of measured and predicted phases of these elements, in the same method. Most of those were relaxed by a learned potential and then loosely by DFT, which in a few left the potential's cell as it was.", "In our tests the cohesive energies of 22 transition metals missed by 0.4 eV per atom on average, and a compound carries its elements' errors in proportion.", "The states at the Fermi level are averaged over about 0.1 eV.", "A label such as Al1 counts that element's sites, in the structure's order.", "The formation energy is relative to hcp Y (ferromagnetic in r²SCAN, unlike the real metal; the moments lower that metal by about 40 meV per Y atom), ferromagnetic fcc Ni and fcc Al.", "Our list of phases has no other structure of this formula, so none was compared."], "values": {"formation_energy_eV_per_atom": -0.198, "energy_above_hull_meV_per_atom": 83, "cohesive_energy_eV_per_atom": 3.91, "band_gap_eV": 0.0, "states_at_fermi_level_per_eV_per_atom": 0.45, "unenhanced_sommerfeld_coefficient_mJ_per_K2_per_mol_of_atoms": 1.05, "density_g_per_cm3": 3.45, "volume_Å3_per_atom": 16.46, "magnetic_order": "none", "dimensions_of_bonding": 3, "is_polar": false, "nearest_neighbours_Å": {"Ni–Al": 2.55, "Al–Al": 2.56, "Y–Al": 3.24}, "neighbours": {"Y": "18 Al at 3.24 to 3.54 Å and 2 Ni at 3.61 Å", "Ni": "10 Al (4 at 2.55, 2 at 2.56 and 4 at 2.71 Å) and 2 Y at 3.61 Å [icosahedron]", "Al1": "2 Ni at 2.56 Å, 8 Al (4 at 2.64 and 4 at 2.69 Å) and 2 Y at 3.54 Å [icosahedron]", "Al2": "10 Al at 2.56 to 2.92 Å and 2 Y at 3.38 Å [icosahedron]", "Al3": "1 Ni at 2.55 Å, 9 Al at 2.64 to 3.07 Å and 2 Y at 3.27 Å [distorted icosahedron]", "Al4": "12 Al at 2.68 to 3.20 Å, 1 Ni at 2.71 Å and 1 Y at 3.24 Å"}, "lowest_mixture_of_other_formulas": [{"formula": "Al", "share_of_atoms": 0.462}, {"formula": "YNi3Al9", "space_group": "R32", "share_of_atoms": 0.333, "formation_energy_eV_per_atom": -0.553, "structure_is_by_analogy": true}, {"formula": "YAl3", "space_group": "P6_3/mmc", "share_of_atoms": 0.205, "formation_energy_eV_per_atom": -0.468, "structure_is_from": "the Materials Project"}], "energy_above_that_mixture_meV_per_atom": 83}, "structure": {"cell": {"a": 5.112, "b": 12.528, "c": 7.084, "beta": 109.4}, "sites": [["Y", "2a", 0, 0, 0], ["Ni", "2d", 0, 0.5, 0.5], ["Al", "2c", 0, 0, 0.5], ["Al", "4e", 0.25, 0.25, 0], ["Al", "8j", 0.1065, 0.3925, 0.2294], ["Al", "8j", 0.182, 0.1741, 0.3584]], "relaxed_in": "r²SCAN", "before_relaxation": {"source": "a calculated one from the Alexandria database", "space_group": "C2/m", "cell": {"a": 5.14, "b": 12.54, "c": 7.196, "beta": 108.2}, "sites": [["Y", "2a", 0, 0, 0], ["Ni", "2d", 0, 0.5, 0.5], ["Al", "2c", 0, 0, 0.5], ["Al", "4e", 0.25, 0.25, 0], ["Al", "8j", 0.1069, 0.3928, 0.2295], ["Al", "8j", 0.1821, 0.1739, 0.3591]]}}, "notes_on_the_results": {"notes": ["No moments survive from a start with parallel spins."]}, "run_times": {"relaxation_and_ground_state": ["The learned potential PET-OMat, first guess at the structure, which DFT may not use (13 atoms): 11 s on 4 vCPUs (AMD EPYC).", "r²SCAN single point, 2 runs (13 atoms): 17 s (160 k-points, light settings) and 18 s (48 k-points, spin-polarised) on 4 vCPUs (Intel Xeon).", "r²SCAN single point, 2 runs (13 atoms): 12 s (160 k-points, spin-polarised, light settings) and 16 s (450 k-points) on 16 vCPUs (Intel Xeon).", "r²SCAN relaxation, 2 runs (13 atoms): 14 s (192 k-points, 5 steps) and 35 s (450 k-points, 9 steps) on 16 vCPUs (Intel Xeon).", "r²SCAN single point with band energies (13 atoms, 240 k-points, bands at 330 k-points): 14 s on 16 vCPUs (Intel Xeon).", "Together these used 27 vCPU-minutes."]}}